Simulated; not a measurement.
{"step": "MoF4* → MoF3* + F*", "face": "Mo(111)", "about": "Part of a network of reactions for the thermal atomic layer deposition of Mo on itself. The slab was cut from the crystal at rev-vdW-DF2's lattice (a = 3.149 Å), and is 9.7 Å thick, with its lowest 50% of atoms held. In rev-vdW-DF2 its surface energy is 8% above that of the lowest face that was tried, (110). In rev-vdW-DF2's tests of this slab with Cl, CO and an adatom, a finer k-mesh than the energies' moved an energy of adsorption by up to 0.03 eV (1.5%), a wider cell (where the site was the same) by 0.010 eV (0.6%), and more held layers by 0.06 eV (3.7%), where the percentages are of those energies' mean size.", "method": "Plane-wave PAW DFT in our DFT code. rev-vdW-DF2 made the structures and vibrations, from starts that learned potentials proposed, and r²SCAN+rVV10, optB88-vdW and RPBE are single points on those structures. optB88-vdW is close kin to rev-vdW-DF2, so their agreement shows little, and RPBE has no dispersion, so it binds large fragments too weakly. A star marks what is adsorbed. Each fragment is alone in its cell on a clean face, where a film that grows is crowded and rough. Energies are electronic, with no zero-point energy unless they say so. The slab is Mo84, with its lowest 42 atoms held, in a cell of 1.20 nm² by 25 Å, with a dipole correction. Its k-mesh is 2×2 shifted for structures and 3×3 shifted for energies, which are extrapolated from a Gaussian smearing of 0.2 eV. Each energy had a search for lower electronic states. rev-vdW-DF2's also tested for a magnet, and the other methods have spin only where it found one. Wavenumbers are with the slab held still, so by the reduced mass the stretch of a bond to one of its atoms is too low, by up to about half where that atom is much the lighter. Reactants and products are each at their lowest found, and apart, from runs that aren't among those timed here. Atoms count as bonded within 1.22 times the sum of their covalent radii plus 0.1 Å, and hollows of different stacking aren't told apart.", "search": "The learned potential PET-MAD began 18 scans and 40 guesses with the bonds half made, and refined the lowest, which it also tried at 24 other places. Another learned potential climbed from 32 copies of the lowest tops. DFT tried 1 of the lowest paths, and a lower one may exist. Moves between sites and conformers are taken to be faster than the step. One calculator jumped between all these structures, which is the likely cause of any warning on its trajectory's energy.", "known_errors": ["Against 15 barriers of small molecules on Ru, Rh, Ir and NiAl, derived from measurements (three are those of functionals that match molecular beams, one of them RPBE), the mean absolute error was 0.41 eV (46% of the mean size) in rev-vdW-DF2, 0.50 (55%) in r²SCAN+rVV10, 0.35 (39%) in optB88-vdW and 0.16 (18%) in RPBE. On average rev-vdW-DF2 put the 7 from the gas 0.56 eV (77%) too low, the 5 splittings on the surface 0.29 eV (31%) too low and the 3 recombinations 0.28 eV (22%) too high. In rev-vdW-DF2, 29 differences between them of over 0.2 eV (0.87 on average) were 58% off, and 86% had the right sign. So rev-vdW-DF2 missed our pass mark (0.2 eV and 25%, with differences under 50% off and 85% right in sign). RPBE met it. Trends between faces are barely tested. No measured case had a halogen, a precursor or a large ligand, or was on Mo or a silicide.", "In all 26 whole reactions that were checked against tabulated enthalpies (of metal halides, carbonyls and RuO₄), all four methods put the way from the gaseous precursor to the film too far uphill, by a mean 1.6 to 1.9 eV a molecule (47% to 57% of the mean size). Their spread doesn't show this error, and how it's shared among the steps is unknown.", "A random 162 steps were searched again on PET-MAD alone, about three times as hard and from another seed. In rev-vdW-DF2 its top was over 0.1 eV lower (about 14% of a typical barrier) in 24, and that much higher in 11. Only 10 of the lower ones were converged saddles that lead to the products, and those were at most 0.5 eV lower.", "As a test of the program alone, VASP made r²SCAN+rVV10 single points on the same structures for 1099 steps of smaller fragments without spin. Its barriers differed from our DFT code's by a mean 0.004 eV (0.6% of their mean size), and by at most 0.03."], "outcome": "On the lowest proposed path DFT found no saddle, and its start relaxed straight to the products. The top is no stationary point: DFT relaxed it with its reacting coordinates held where PET-MAD's path was highest, and with springs on any other bond within the adsorbate that was about to part.", "rates": {"about": "By transition-state theory, at kT/h over the highest in free energy of the top and the two sides, with no tunnelling, diffusion or count of equivalent paths. Where two fragments meet, a constant is per site, and is to be multiplied by both coverages. The adsorbate's atoms vibrate harmonically on a rigid slab, with imaginary modes and those under 50 cm⁻¹ raised to that, which understates the entropy of what is loosely bound.", "°C": [200, 300, 400], "backward": {"rev-vdW-DF2_zero_point_change_to_the_top_eV": -0.01, "rev-vdW-DF2_prefactor_over_the_top_at_300_°C_per_s": "1.4e+12", "log10_rate_constant_per_s": {"rev-vdW-DF2": [2.7, 4.4, 5.6], "r²SCAN+rVV10": [3.7, 5.2, 6.2], "optB88-vdW": [2.8, 4.4, 5.6], "RPBE": [0.3, 2.4, 3.8], "range": [3.4, 2.8, 2.4], "range_without_RPBE": [1.0, 0.8, 0.6]}}}, "in_rev-vdW-DF2": {"apart": {"MoF3*": "Mo to 7 Mo; F to 1 Mo (×3)", "F*": "F to 1 Mo"}, "along_the_path": {"top": {"eV_against_the_top_on_the_structures_mesh": 0.0, "parting_Mo1–F2_Å": 2.19, "bonded": "Mo to 7 Mo; F to 1 Mo (×3); F to 2 Mo"}, "after": {"eV_against_the_top_on_the_structures_mesh": -0.92, "parting_Mo1–F2_Å": 3.61, "bonded": "Mo to 7 Mo; F to 2 Mo; F to 1 Mo (×3)"}}, "at_the_top": {"bonds_to_the_slab_Å": {"Mo1–Mo(s)": [2.46, 2.53, 2.7, 2.73, 2.98, 3.02, 3.13], "F2–Mo(s)": [2.11], "F3–Mo(s)": [2.03], "F4–Mo(s)": [2.05], "F5–Mo(s)": [2.18, 2.22]}, "own_bonds_Å": {"Mo1–F2": 2.19, "Mo1–F3": 2.23, "Mo1–F4": 2.15}, "bader_charge_e": -1.91, "bader_charges_e": {"Mo1": 0.84, "F2": -0.69, "F3": -0.68, "F4": -0.67, "F5": -0.71}, "work_function_eV": {"clean": 4.27, "with_it": 5.03}, "d_band_centre_of_the_bonded_atoms_when_clean_eV": -0.17, "largest_move_of_a_slab_atom_Å": 0.24, "wavenumbers_cm-1": "42 109 119 131 139 150 188 200 212 230 250 361 406 441 463", "structure_Å": "Mo1 0.00 0.00 0.90; F2 -1.72 -0.89 1.92; F3 1.84 -0.37 2.09; F4 -0.49 1.70 2.12; F5 0.11 -2.68 1.45; Mo(s) 0.04 -0.17 -1.55; Mo(s) 0.88 -2.61 -0.59; Mo(s) 1.74 1.79 -0.73; Mo(s) -2.53 0.34 -0.72; Mo(s) 2.55 -0.55 0.20; Mo(s) -1.61 -2.08 0.18; Mo(s) -0.78 2.29 0.17"}}, "notes": ["MoF4* has no energy, as it relaxed to MoF3* + F*."], "run_times": ["a search for a fragment's poses with the learned potential PET-MAD (89 atoms): 532 s on 16 vCPUs (Intel Xeon).", "a search for a step's saddles with the learned potential PET-MAD (89 atoms): 1,912 s on 16 vCPUs (Intel Xeon).", "rev-vdW-DF2 search for a saddle and its ends in our DFT code, with the learned potential PET-MAD choosing the steps, 2 runs (89 atoms): 733 to 1,510 s each on 16 vCPUs (AMD EPYC).", "rev-vdW-DF2 relaxation of a slab in our DFT code (84 atoms): 71 s on 16 vCPUs (Intel Xeon).", "rev-vdW-DF2 single point on a slab in our DFT code, with a search for lower electronic states, 3 runs (84 to 89 atoms): 55 to 929 s each on 16 vCPUs (AMD EPYC, Intel Xeon).", "r²SCAN+rVV10 single point on a slab in our DFT code, with a search for lower electronic states, 2 runs (84 to 89 atoms): 183 to 778 s each on 16 vCPUs (AMD EPYC, Intel Xeon).", "optB88-vdW single point on a slab in our DFT code, with a search for lower electronic states, 2 runs (84 to 89 atoms): 81 to 118 s each on 16 vCPUs (AMD EPYC, Intel Xeon).", "RPBE single point on a slab in our DFT code, with a search for lower electronic states, 2 runs (84 to 89 atoms): 72 to 168 s each on 16 vCPUs (AMD EPYC, Intel Xeon).", "searches for saddles and their ends with a learned potential, and not DFT (89 atoms): 28 s on one shared H100.", "rev-vdW-DF2 force constants of an adsorbate by finite differences in our DFT code (89 atoms): 1,632 s on 16 vCPUs (Intel Xeon)."]}